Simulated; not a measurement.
{"formula": "MnPt12In3", "space_group": "P4/mmm", "property": "orbital make-up of the electronic states", "method": {"name": "r²SCAN, with Löwdin's projections of the states", "program": "our DFT code", "known_error": "In our tests on 61 crystals, our DFT code and VASP agreed within 0.05 eV on a centre and 1 point on a share nine times in ten, but another choice of orbitals often changes a share by 10 to 60% of itself, and typically moves a centre by 0.1 eV, or by 0.3 for an early metal's d and 0.7 for a metal's p."}, "notes": ["Our DFT code projects the states on free atoms' orbitals, made orthogonal by Löwdin's method, and our own script averages over energy, so counts and shares are approximate.", "A shell's centre is the mean energy of the middle 80% of its filled states, over all its element's atoms, and its marks are the means around their 10% and 90% points. Its count includes its share of the bonds, so a formally empty shell has one too.", "Energies are from the Fermi level, and states are counted down to −12 eV, or −17 for In 5s and In 5p. A shell may have gaps between its marks, so its centre is a mean and needn't be a level. Weight in a distant band can pull a mark far out, and the centre too.", "Densities of states are of both spins, and are converged to about 5%, except beside narrow peaks and in dips. Those at the Fermi level are averaged over about 0.1 eV, so beside a steep edge they take in its tail.", "The rest of the states lies in shells that aren't named, such as most elements' outer s, or in no orbital, as between the atoms. Most metals' empty p shells aren't projected on, so their neighbours' counts and shares take in part of that weight.", "These states are calculated without spin–orbit coupling, which would split In 5p and Pt 5d.", "The remaining notes are on the crystal's structure and ground state.", "r²SCAN can give a metal moments that are too large, or that the real one lacks, and can choose the wrong order."], "caution": "The crystal's structure or ground state is in some doubt; see the notes after the results.", "values": {"filled_shells": {"Mn 3d": {"electrons_per_atom": 5.5, "centre_eV": -2.83, "lower_mark_eV": -5.1, "upper_mark_eV": -0.9}, "Pt 5d": {"electrons_per_atom": 9.0, "centre_eV": -3.22, "lower_mark_eV": -5.6, "upper_mark_eV": -1.0}, "In 5s": {"electrons_per_atom": 1.2, "centre_eV": -6.45, "lower_mark_eV": -9.2, "upper_mark_eV": -0.6}, "In 5p": {"electrons_per_atom": 2.1, "centre_eV": -4.76, "lower_mark_eV": -7.7, "upper_mark_eV": -1.6}}, "states_at_the_fermi_level_per_eV_per_atom": 0.86, "mean_states_per_eV_per_atom_in_ranges_from_the_fermi_level": {"−1.5 to 0 eV": 0.97, "−0.3 to 0 eV": 0.8, "0 to 0.3 eV": 0.65, "0 to 1.5 eV": 0.27}, "shares_at_the_fermi_level_percent": {"Pt 5d": 82, "In 5s": 4, "Mn 3d": 3, "In 5p": 2, "the rest": 10}, "states_at_the_fermi_level_per_eV_per_atom_of_its_element": {"Mn 3d": 0.37, "Pt 5d": 0.93, "In 5s": 0.17, "In 5p": 0.11}}, "structure": {"cell": {"a": 3.991, "c": 15.943}, "sites": [["Mn", "1a", 0, 0, 0], ["Pt", "1c", 0.5, 0.5, 0], ["Pt", "1d", 0.5, 0.5, 0.5], ["Pt", "2h", 0.5, 0.5, 0.2463], ["Pt", "4i", 0, 0.5, 0.1192], ["Pt", "4i", 0, 0.5, 0.3731], ["In", "1b", 0, 0, 0.5], ["In", "2g", 0, 0, 0.2468]], "relaxed_in": "r²SCAN", "starting_structure": "a calculated one from the Alexandria database"}, "ground_state": {"method": "r²SCAN", "program": "our DFT code", "energy_above_hull_meV_per_atom": 6, "magnetic_order": "ferromagnetic", "kind_of_order_is_decided_in_this_method": false}, "notes_on_the_results": {"notes": ["Within 1.5 eV of the Fermi level the density of states, per eV and atom and averaged over about 0.1 eV, is highest (1.51) at the lower end of that range. Within 1.5 eV of the Fermi level it is lowest (0.090) at +0.95 eV.", "The remaining notes are on the crystal's structure and ground state.", "The magnetic order is undecided, since the lowest states are too close to rank with confidence."]}, "run_times": {"this_property": ["Our DFT code, r²SCAN single point with density of states (16 atoms, 243 k-points, 1,445-point k-mesh for the density of states, spin-polarised): 83 s on 16 vCPUs (AMD EPYC)."]}}